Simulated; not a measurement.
{"material": "amorphous SiO₂/largely crystalline HfO₂ with an oxide layer of 75% Lu and 25% Gd", "family": "dipole layers between amorphous silica and largely crystalline hafnia", "design": {"dopant": "Lu", "codopant": "Gd", "share": 25}, "added_cations_1e14_per_cm2": {"Gd": 1.81, "Lu": 5.44}, "method": "Learned potentials made this structure. NEP89 quenched the two films, and PET-MAD relaxed them, and then, with every mass set to 25 u, melted the middle of the stack at 5000 K, held it at 3200 K for 4.5 ps, cooled it to 1400 K in 9 ps and then to 100 K, and relaxed it. r²SCAN in VASP at 420 eV (PAW, Γ point, dipole correction) then relaxed it for up to 12 steps, towards 0.12 eV/Å. Atoms tagged 0 stayed where the potentials put them, and those tagged 2 moved as one body. A threshold shift is the vacuum step of a blank, which is the same stack with a layer of HfO₂, less this stack's. The learned potential is poor for open 4f shells, so it melted Y in place of Gd, and only the DFT relaxation tells the two apart. There Gd is trivalent, with its 4f electrons held in the core, so their levels are left out of the gap. Our DFT code has no PAW file of Eu, Gd or Yb with 4f in the core, so VASP calculated these cells. The undoped ones are our DFT code's.", "check_against_measurements": "This method missed its check: for six elements, differences between mean shifts were 0.32 V off, where 0.25 was allowed and predicting no change gives 0.44. That supports a large change's direction, and not its size. The other quantities are unchecked. Measured with Gd alone, in other stacks: about −0.35 V from a cap of unknown dose, though +0.11 V without the gate's silicon overlayer (Caraveo-Frescas et al., Applied Physics Letters, 2012). No measured shift was compared for Lu.", "limits": "There is no silicon channel, gate metal or fixed charge, and the layer was put at the interface by hand. The potentials have no explicit long-range electrostatics. PET-MAD's energies favour large dipoles more than r²SCAN's do, so it probably exaggerates differences between layers. The slab's free faces can set its gap. The melt's height is fixed by an assumed volume for each oxide, which the added thickness mostly repeats.", "note": "This is one small glass. Its step scatters from glass to glass by 0.6 to 1.2 V, depending on the layer, so only the mean of many is a prediction. A state's shares are of its weight inside VASP's PAW spheres, and another division would give other shares.", "zero_of_the_shifts": "The blank only adds HfO₂ to HfO₂, which should shift nothing, yet its vacuum step lies 0.26 ± 0.05 V from that of the stack with no layer, for an unknown cause. So the zero of these shifts is unsure by about that much, and those from the blank were mostly more negative than the measured ones.", "threshold_shift_of_all_cells_V": {"mean": -0.373, "standard_error": 0.072, "cells": 128, "mean_from_the_stack_with_no_layer": -0.108}, "r2SCAN": {"vacuum_step_hafnia_less_silica_eV": -1.142, "slab_gap_eV": 3.783, "highest_filled_state_shares": {"Si": 0.0, "O": 0.92, "Hf": 0.05, "Lu": 0.03, "Gd": 0.01}, "lowest_empty_state_shares": {"Si": 0.0, "O": 0.14, "Hf": 0.84, "Lu": 0.02, "Gd": 0.0}, "threshold_shift_V": -0.367, "largest_force_left_eV_per_angstrom": 0.153, "dopants": {"Gd": {"effective_coordination_number": 5.07, "oxygen_bond_angstrom": 2.261, "share_of_its_oxygens_on_Si": 0.67, "share_of_its_oxygens_on_Hf": 0.58}, "Lu": {"effective_coordination_number": 5.27, "oxygen_bond_angstrom": 2.178, "share_of_its_oxygens_on_Si": 0.44, "share_of_its_oxygens_on_Hf": 0.72}}, "Si_O_Si_bridges": 40, "oxygens_on_one_Si": 16, "O_O_bonds": 0}, "structure_from_the_learned_potentials": {"cell_angstrom": [10.5, 10.5, 29.0], "elements": "Si O O O O O O Si O Si O O Si O Si Si O O O O O O O Si O Si Si Si O Si O O Si O Si O O O Si Si O O O O O O Si Si O O O O O O Si Si O O O O O Si Si O O O O Si O Si O Si O Hf Hf O Hf Hf Hf O O Hf Hf O O Hf Hf O Hf O O O O O O O Hf O Hf Hf O O O Hf O O O O O O Hf O O Hf O O O Hf O O O Hf O O O Hf O Hf O O O O O O O Hf Hf O Hf Hf O O O O O O O O Lu Lu O Lu O Lu O Gd O O O Lu Lu O Gd O", "tags": "00010101010100010110011010101001110000010110100111100011001011001011111012222121222122121121212221111221221122111111122222211221112121211221211111111111111111111111", "positions_angstrom": [[4.192, 7.309, 6.318], [10.113, 2.678, 6.994], [5.676, 0.878, 5.196], [4.216, 6.193, 12.051], [7.445, 2.252, 6.702], [3.303, 0.293, 13.17], [2.158, 2.069, 6.473], [4.409, 9.69, 13.602], [2.629, 6.923, 6.091], [0.429, 5.083, 12.411], [1.363, 6.406, 8.419], [5.89, 1.434, 18.236], [7.486, 5.762, 8.653], [6.693, 7.176, 8.54], [5.198, 10.013, 6.016], [8.463, 0.288, 9.879], [8.448, 8.192, 6.452], [7.607, 5.439, 10.286], [8.342, 7.872, 11.502], [10.499, 6.681, 6.051], [5.989, 3.708, 5.329], [3.623, 3.107, 10.418], [10.484, 7.677, 10.18], [3.377, 1.341, 7.269], [0.166, 8.818, 12.632], [1.363, 6.176, 6.791], [6.772, 2.608, 14.924], [5.959, 2.256, 6.079], [3.747, 8.389, 12.889], [1.162, 3.162, 7.155], [6.44, 9.789, 7.037], [0.243, 3.498, 12.849], [1.255, 6.697, 10.002], [9.689, 10.195, 10.763], [8.837, 1.728, 7.299], [5.156, 6.067, 5.959], [8.263, 9.516, 8.855], [6.666, 4.734, 7.699], [5.213, 7.354, 9.156], [6.805, 5.795, 14.412], [4.788, 8.552, 5.412], [5.342, 1.971, 11.935], [4.865, 5.846, 9.614], [4.737, 2.256, 7.179], [7.37, 0.653, 11.039], [1.644, 3.34, 8.71], [6.424, 5.077, 6.105], [6.521, 0.98, 12.39], [7.31, 1.728, 13.628], [2.495, 7.569, 10.597], [1.3, 5.819, 13.51], [8.926, 6.031, 7.969], [8.643, 1.626, 8.907], [3.774, 10.405, 6.685], [0.478, 2.761, 14.292], [8.104, 6.277, 11.675], [4.245, 7.67, 7.916], [7.83, 5.786, 5.604], [4.986, 8.313, 10.463], [1.404, 4.589, 6.468], [9.403, 5.601, 12.278], [9.816, 8.636, 11.302], [8.938, 6.659, 6.459], [8.978, 0.225, 6.687], [6.886, 4.167, 14.616], [2.813, 1.052, 8.766], [1.068, 5.334, 10.901], [2.379, 2.303, 9.743], [1.767, 1.678, 11.131], [3.862, 7.617, 11.443], [5.874, 10.116, 13.049], [8.029, 9.513, 7.245], [7.697, 4.49, 20.031], [9.658, 1.665, 23.377], [4.41, 9.499, 22.276], [0.911, 8.06, 23.8], [6.159, 1.664, 23.377], [9.938, 1.537, 19.734], [9.658, 6.915, 23.376], [9.454, 3.25, 18.787], [2.66, 8.382, 21.983], [7.908, 9.502, 22.279], [2.66, 6.911, 23.373], [4.41, 4.182, 20.173], [0.906, 5.619, 23.742], [0.909, 4.248, 22.274], [9.68, 5.277, 19.472], [7.904, 5.621, 23.749], [2.581, 3.556, 19.496], [1.584, 1.76, 19.735], [7.91, 2.814, 23.803], [7.836, 6.591, 15.305], [6.159, 3.134, 21.988], [8.014, 9.704, 15.782], [7.91, 8.063, 23.804], [4.408, 8.06, 23.802], [7.908, 4.251, 22.277], [1.064, 9.699, 15.392], [3.355, 2.217, 12.362], [2.605, 10.458, 19.394], [10.448, 5.582, 17.68], [2.659, 3.132, 21.982], [4.407, 2.81, 23.802], [9.793, 10.35, 16.242], [7.904, 0.372, 23.752], [9.647, 0.412, 21.792], [3.032, 0.413, 17.46], [5.972, 6.765, 17.924], [0.912, 2.81, 23.801], [2.655, 0.407, 21.791], [2.632, 6.92, 19.851], [8.435, 6.896, 19.127], [0.738, 9.791, 20.136], [7.361, 2.891, 18.327], [4.423, 9.503, 15.221], [3.333, 4.302, 15.664], [2.543, 8.522, 18.613], [0.91, 9.498, 22.275], [9.658, 8.386, 21.988], [6.154, 0.411, 21.792], [0.906, 0.369, 23.744], [4.409, 4.249, 22.275], [2.656, 5.657, 21.79], [4.423, 10.027, 20.129], [5.257, 2.027, 15.257], [6.159, 6.912, 23.376], [6.153, 5.66, 21.79], [5.955, 5.658, 19.619], [7.59, 2.21, 16.301], [0.526, 6.994, 19.966], [4.41, 0.369, 23.747], [7.851, 1.551, 19.81], [6.16, 8.385, 21.988], [2.176, 3.219, 17.602], [9.647, 5.661, 21.791], [6.373, 0.022, 19.605], [9.743, 8.458, 19.477], [9.659, 3.136, 21.988], [2.659, 1.662, 23.374], [1.509, 5.01, 16.67], [4.409, 5.618, 23.746], [6.898, 5.93, 12.729], [5.914, 4.237, 17.996], [2.656, 6.736, 16.055], [8.077, 9.459, 20.193], [6.489, 9.362, 17.995], [3.902, 3.94, 13.003], [9.769, 8.668, 17.496], [1.083, 10.478, 13.4], [2.681, 8.854, 16.482], [2.804, 5.501, 18.442], [7.735, 7.732, 17.095], [0.42, 3.764, 15.518], [4.622, 5.618, 16.812], [9.932, 0.731, 17.978], [6.147, 0.158, 16.358], [2.028, 2.128, 14.154], [0.947, 4.372, 20.213], [10.185, 1.325, 14.499], [3.228, 2.214, 16.028], [3.332, 5.755, 13.96], [5.304, 6.217, 14.868], [5.187, 4.504, 11.173], [4.533, 6.978, 20.189]]}, "structure_after_r2SCAN": {"cell_angstrom": [10.5, 10.5, 29.0], "elements": "Si O O O O O O Si O Si O O Si O Si Si O O O O O O O Si O Si Si Si O Si O O Si O Si O O O Si Si O O O O O O Si Si O O O O O O Si Si O O O O O Si Si O O O O Si O Si O Si O Hf Hf O Hf Hf Hf O O Hf Hf O O Hf Hf O Hf O O O O O O O Hf O Hf Hf O O O Hf O O O O O O Hf O O Hf O O O Hf O O O Hf O O O Hf O Hf O O O O O O O Hf Hf O Hf Hf O O O O O O O O Lu Lu O Lu O Lu O Gd O O O Lu Lu O Gd O", "tags": "00010101010100010110011010101001110000010110100111100011001011001011111012222121222122121121212221111221221122111111122222211221112121211221211111111111111111111111", "positions_angstrom": [[4.192, 7.309, 6.318], [10.113, 2.678, 6.994], [5.676, 0.878, 5.196], [4.059, 6.172, 11.888], [7.445, 2.252, 6.702], [3.29, 0.302, 13.024], [2.158, 2.069, 6.473], [4.378, 9.708, 13.495], [2.629, 6.923, 6.091], [0.387, 5.162, 12.44], [1.363, 6.406, 8.419], [5.956, 1.574, 17.98], [7.486, 5.762, 8.653], [6.693, 7.176, 8.54], [5.198, 10.013, 6.016], [8.465, 0.294, 9.857], [8.448, 8.192, 6.452], [7.674, 5.449, 10.265], [8.326, 7.955, 11.414], [10.499, 6.681, 6.051], [5.989, 3.708, 5.329], [3.574, 3.12, 10.406], [10.431, 7.741, 10.061], [3.377, 1.341, 7.269], [0.217, 8.793, 12.531], [1.363, 6.176, 6.791], [6.76, 2.719, 14.719], [5.959, 2.256, 6.079], [3.747, 8.368, 12.834], [1.162, 3.162, 7.155], [6.44, 9.789, 7.037], [0.18, 3.554, 12.721], [1.222, 6.777, 9.974], [9.717, 10.258, 10.749], [8.837, 1.728, 7.299], [5.156, 6.067, 5.959], [8.263, 9.516, 8.855], [6.666, 4.734, 7.699], [5.213, 7.354, 9.156], [6.788, 5.886, 14.246], [4.788, 8.552, 5.412], [5.322, 1.967, 11.83], [4.899, 5.836, 9.573], [4.737, 2.256, 7.179], [7.34, 0.609, 10.974], [1.644, 3.34, 8.71], [6.424, 5.077, 6.105], [6.499, 0.984, 12.297], [7.31, 1.765, 13.483], [2.44, 7.713, 10.517], [1.258, 5.755, 13.644], [8.926, 6.031, 7.969], [8.643, 1.626, 8.907], [3.774, 10.405, 6.685], [0.445, 2.776, 14.136], [8.102, 6.362, 11.617], [4.245, 7.67, 7.916], [7.83, 5.786, 5.604], [4.972, 8.329, 10.439], [1.404, 4.589, 6.468], [9.377, 5.736, 12.329], [9.812, 8.672, 11.23], [8.938, 6.659, 6.459], [8.978, 0.225, 6.687], [6.888, 4.251, 14.317], [2.813, 1.052, 8.766], [1.053, 5.481, 10.962], [2.348, 2.286, 9.743], [1.734, 1.643, 11.126], [3.804, 7.646, 11.363], [5.859, 10.135, 12.99], [8.029, 9.513, 7.245], [7.82, 4.621, 19.767], [9.769, 1.858, 23.059], [4.521, 9.691, 21.958], [1.022, 8.252, 23.482], [6.27, 1.856, 23.06], [10.047, 1.693, 19.4], [9.769, 7.107, 23.058], [9.535, 3.395, 18.472], [2.771, 8.574, 21.666], [8.019, 9.694, 21.961], [2.77, 7.104, 23.055], [4.5, 4.35, 19.874], [1.016, 5.811, 23.425], [1.02, 4.44, 21.956], [9.776, 5.409, 19.171], [8.015, 5.814, 23.431], [2.67, 3.704, 19.227], [1.676, 1.897, 19.452], [8.021, 3.006, 23.485], [7.871, 6.669, 15.08], [6.27, 3.326, 21.67], [8.086, 9.762, 15.511], [8.021, 8.255, 23.486], [4.519, 8.252, 23.484], [8.018, 4.444, 21.959], [1.121, 9.807, 15.115], [3.37, 2.267, 12.314], [2.694, 10.601, 19.13], [10.482, 5.732, 17.376], [2.77, 3.324, 21.664], [4.518, 3.003, 23.484], [9.861, 10.407, 15.974], [8.015, 0.564, 23.434], [9.758, 0.604, 21.474], [3.077, 0.541, 17.203], [6.08, 6.908, 17.587], [1.022, 3.002, 23.483], [2.765, 0.6, 21.473], [2.722, 7.05, 19.57], [8.486, 7.019, 18.871], [0.821, 9.931, 19.831], [7.436, 3.029, 18.068], [4.41, 9.543, 15.104], [3.374, 4.409, 15.5], [2.631, 8.664, 18.371], [1.02, 9.69, 21.957], [9.768, 8.578, 21.67], [6.265, 0.603, 21.474], [1.016, 0.561, 23.426], [4.52, 4.441, 21.957], [2.766, 5.85, 21.472], [4.526, 10.185, 19.835], [5.239, 2.148, 15.034], [6.27, 7.104, 23.058], [6.264, 5.853, 21.472], [6.15, 5.863, 19.31], [7.617, 2.366, 16.07], [0.617, 7.12, 19.645], [4.52, 0.561, 23.429], [7.973, 1.671, 19.495], [6.271, 8.577, 21.67], [2.212, 3.344, 17.364], [9.757, 5.854, 21.473], [6.479, 0.176, 19.321], [9.825, 8.583, 19.228], [9.769, 3.328, 21.67], [2.77, 1.854, 23.057], [1.508, 5.112, 16.362], [4.519, 5.81, 23.428], [6.818, 6.073, 12.576], [6.027, 4.41, 17.753], [2.707, 6.865, 15.825], [8.188, 9.617, 19.908], [6.626, 9.483, 17.757], [3.93, 3.973, 12.946], [9.862, 8.778, 17.25], [1.066, 10.564, 13.102], [2.655, 8.954, 16.261], [2.821, 5.629, 18.162], [7.838, 7.847, 16.835], [0.4, 3.714, 15.408], [4.609, 5.76, 16.671], [10.023, 0.876, 17.65], [6.197, 0.229, 16.088], [2.01, 2.179, 14.001], [1.032, 4.517, 19.915], [10.156, 1.337, 14.24], [3.222, 2.311, 15.836], [3.348, 5.831, 13.842], [5.294, 6.289, 14.718], [5.246, 4.492, 11.148], [4.633, 7.086, 19.812]]}, "run_times": ["melt and quench of 2 cells with the learned potential PET-MAD, 64 runs (164 atoms): 4,223 to 5,994 s each on 4 vCPUs (AMD EPYC).", "r²SCAN relaxation in VASP, 128 runs (164 atoms): 2,207 to 19,687 s each on 16 vCPUs (AMD EPYC, Intel Xeon).", "HSE06 single point in VASP, 4 runs (164 atoms): 1,446 to 2,193 s each on 16 vCPUs (AMD EPYC)."]}